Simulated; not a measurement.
{"formula": "C14H10N6", "space_group": "P-1", "property": "Bader charges", "method": {"name": "r²SCAN+rVV10, with Bader's analysis of the density", "program": "our DFT code", "known_error": "In our tests on over 100 crystals, our DFT code's and VASP's mean charges of an element differed by 0.01 e in the median, and by about 0.3 e at most, in perchlorates, where our DFT code's match a calculation with all the electrons."}, "notes": ["Sites are numbered by element in the order of the structure's list, and are given only where an element's atoms differ by 0.05 e or more.", "A Bader charge is not an oxidation state: in a salt it's usually smaller, and in an alloy it also counts how the atoms share the space.", "Our own script averages the atoms' charges, and gives any maximum of the density on a bond between two like atoms of a non-metal or metalloid to those atoms.", "The remaining notes are on the crystal's structure and ground state.", "In a crystal of molecules, the gap in r²SCAN+rVV10 was typically 35 to 45% narrower than by G₀W₀ in our tests."], "values": {"mean_charges_e": {"C": 0.24, "H": 0.09, "N": -0.71}, "charges_of_unlike_sites_e": {"C1": 1.02, "C2": -0.03, "C3": 0.33, "C4": 0.01, "C5": -0.05, "C6": -0.02, "C7": -0.02, "C8": -0.01, "C9": 0.59, "C10": 0.55, "C11": 0.93, "C12": -0.01, "C13": -0.03, "C14": 0.09, "H1": 0.07, "H2": 0.07, "H3": 0.1, "H4": 0.08, "H5": 0.13, "H6": 0.08, "H7": 0.1, "H8": 0.07, "H9": 0.09, "H10": 0.13, "N1": -0.67, "N2": -0.34, "N3": -0.63, "N4": -0.06, "N5": -1.29, "N6": -1.29}, "mean_basin_volumes_Å3": {"C": 10.1, "H": 6.3, "N": 14.7}}, "structure": {"cell": {"a": 7.92, "b": 8.294, "c": 10.046, "alpha": 94.03, "beta": 106.6, "gamma": 109.68}, "sites": [["C", "2i", 0.0304, 0.2489, 0.0576], ["C", "2i", 0.1169, 0.4032, 0.8707], ["C", "2i", 0.1367, 0.9924, 0.705], ["C", "2i", 0.1561, 0.39, 0.013], ["C", "2i", 0.162, 0.7741, 0.5295], ["C", "2i", 0.2383, 0.5419, 0.8332], ["C", "2i", 0.2501, 0.9111, 0.6456], ["C", "2i", 0.2701, 0.7021, 0.477], ["C", "2i", 0.3185, 0.5166, 0.111], ["C", "2i", 0.3947, 0.6631, 0.9394], ["C", "2i", 0.4164, 0.2947, 0.5152], ["C", "2i", 0.4442, 0.0964, 0.3411], ["C", "2i", 0.4464, 0.974, 0.7104], ["C", "2i", 0.4677, 0.7687, 0.5412], ["H", "2i", -0.0077, 0.3056, 0.7924], ["H", "2i", 0.0007, 0.9728, 0.6264], ["H", "2i", 0.0085, 0.723, 0.4814], ["H", "2i", 0.2035, 0.5942, 0.3883], ["H", "2i", 0.219, 0.1309, 0.7466], ["H", "2i", 0.2151, 0.5559, 0.7238], ["H", "2i", 0.2919, 0.0471, 0.2898], ["H", "2i", 0.356, 0.5072, 0.2221], ["H", "2i", 0.4931, 0.7744, 0.915], ["H", "2i", 0.4864, 0.9196, 0.1996], ["N", "2i", 0.0538, 0.2285, 0.1915], ["N", "2i", 0.0936, 0.9157, 0.8237], ["N", "2i", 0.1267, 0.879, 0.0332], ["N", "2i", 0.2039, 0.982, 0.9563], ["N", "2i", 0.3182, 0.34, 0.5614], ["N", "2i", 0.4355, 0.6508, 0.0759]], "relaxed_in": "r²SCAN+rVV10", "starting_structure": "a measured one from the Crystallography Open Database"}, "ground_state": {"method": "r²SCAN+rVV10", "program": "our DFT code", "energy_above_hull_meV_per_atom": 279, "magnetic_order": "none"}, "notes_on_the_results": {"notes": ["The remaining notes are on the crystal's structure and ground state.", "Its volume ends 7% smaller than in the measured structure from which it began. The calculation leaves out thermal and zero-point expansion."]}, "run_times": {"this_property": ["Our DFT code, r²SCAN+rVV10 single point with Bader charges (60 atoms, 80 k-points): 40 s on 16 vCPUs (AMD EPYC)."]}}